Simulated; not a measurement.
{"step": "CH2CNC* → CHCNC* + H*", "face": "Ru(10-15)", "about": "Part of a network of reactions for the thermal atomic layer deposition of Ru on itself. The slab was cut from the crystal at rev-vdW-DF2's lattice (a = 2.711, c = 4.276 Å), and is 7.2 Å thick, with its lowest 50% of atoms held. It has narrow (0001) terraces, between steps of both close-packed sorts. In rev-vdW-DF2's tests of this slab with Cl, CO and an adatom, a finer k-mesh than the energies' moved an energy of adsorption by up to 0.01 eV (0.6%), a wider cell (where the site was the same) by 0.01 eV (0.6%), and more held layers by 0.13 eV (7.0%), where the percentages are of those energies' mean size.", "method": "Plane-wave PAW DFT in our DFT code. rev-vdW-DF2 made the structures and vibrations, from starts that learned potentials proposed, and r²SCAN+rVV10, optB88-vdW and RPBE are single points on those structures. optB88-vdW is close kin to rev-vdW-DF2, so their agreement shows little, and RPBE has no dispersion, so it binds large fragments too weakly. A star marks what is adsorbed. Each fragment is alone in its cell on a clean face, where a film that grows is crowded and rough. Energies are electronic, with no zero-point energy unless they say so. The slab is Ru80, with its lowest 40 atoms held, in a cell of 1.35 nm² by 22.5 Å, with a dipole correction. Its k-mesh is 2×2 shifted for structures and 3×3 for energies, which are extrapolated from a Gaussian smearing of 0.2 eV. Each energy had a search for lower electronic states. rev-vdW-DF2's also tested for a magnet, and the other methods have spin only where it found one. Wavenumbers are with the slab held still, so by the reduced mass the stretch of a bond to one of its atoms is too low, by up to about half where that atom is much the lighter. Reactants and products are each at their lowest found, and apart, from runs that aren't among those timed here. Atoms count as bonded within 1.22 times the sum of their covalent radii plus 0.1 Å, and hollows of different stacking aren't told apart.", "search": "The learned potential PET-MAD began 18 scans and 40 guesses with the bonds half made, and refined the lowest, which it also tried at 24 other places. Another learned potential climbed from 32 copies of the lowest tops. DFT tried 3 of the lowest paths, and a lower one may exist. Moves between sites and conformers are taken to be faster than the step. One calculator jumped between all these structures, which is the likely cause of any warning on its trajectory's energy.", "known_errors": ["Against 15 barriers of small molecules on Ru, Rh, Ir and NiAl, derived from measurements (three are those of functionals that match molecular beams, one of them RPBE), the mean absolute error was 0.41 eV (46% of the mean size) in rev-vdW-DF2, 0.50 (55%) in r²SCAN+rVV10, 0.35 (39%) in optB88-vdW and 0.16 (18%) in RPBE. On average rev-vdW-DF2 put the 7 from the gas 0.56 eV (77%) too low, the 5 splittings on the surface 0.29 eV (31%) too low and the 3 recombinations 0.28 eV (22%) too high. In rev-vdW-DF2, 29 differences between them of over 0.2 eV (0.87 on average) were 58% off, and 86% had the right sign. So rev-vdW-DF2 missed our pass mark (0.2 eV and 25%, with differences under 50% off and 85% right in sign). RPBE met it. Trends between faces are barely tested. No measured case had a halogen, a precursor or a large ligand, or was on Mo or a silicide.", "A random 162 steps were searched again on PET-MAD alone, about three times as hard and from another seed. In rev-vdW-DF2 its top was over 0.1 eV lower (about 14% of a typical barrier) in 24, and that much higher in 11. Only 10 of the lower ones were converged saddles that lead to the products, and those were at most 0.5 eV lower.", "As a test of the program alone, VASP made r²SCAN+rVV10 single points on the same structures for 1099 steps of smaller fragments without spin. Its barriers differed from our DFT code's by a mean 0.004 eV (0.6% of their mean size), and by at most 0.03."], "outcome": "The top is a saddle that was converged on DFT's forces, with a negative curvature along its mode. DFT relaxations from its two sides gave the structures before and after it. Those could stop at 0.05 eV/Å, so either may be a shelf and no true minimum.", "top_above_the_reactants_eV": {"rev-vdW-DF2": 0.88, "r²SCAN+rVV10": 0.94, "optB88-vdW": 0.95, "RPBE": 1.02, "range": "0.14 eV, 15% of their mean size (0.07 eV without RPBE)"}, "reaction_energy_eV": {"rev-vdW-DF2": -0.11, "r²SCAN+rVV10": -0.17, "optB88-vdW": 0.05, "RPBE": 0.25, "range": "0.42 eV, 290% of their mean size (0.22 eV without RPBE)", "signs": "differ"}, "rates": {"about": "By transition-state theory, at kT/h over the highest in free energy of the top and the two sides, with no tunnelling, diffusion or count of equivalent paths. Where two fragments meet, a constant is per site, and is to be multiplied by both coverages. The adsorbate's atoms vibrate harmonically on a rigid slab, with imaginary modes and those under 50 cm⁻¹ raised to that, which understates the entropy of what is loosely bound.", "°C": [200, 300, 400], "forward": {"rev-vdW-DF2_zero_point_change_to_the_top_eV": -0.16, "rev-vdW-DF2_prefactor_over_the_top_at_300_°C_per_s": "1.1e+13", "log10_rate_constant_per_s": {"rev-vdW-DF2": [5.4, 6.8, 7.8], "r²SCAN+rVV10": [4.7, 6.2, 7.3], "optB88-vdW": [4.6, 6.1, 7.2], "RPBE": [3.8, 5.5, 6.7], "range": [1.6, 1.3, 1.1], "range_without_RPBE": [0.8, 0.7, 0.6]}}, "backward": {"rev-vdW-DF2_zero_point_change_to_the_top_eV": -0.01, "rev-vdW-DF2_prefactor_over_the_top_at_300_°C_per_s": "3.1e+13", "log10_rate_constant_per_s": {"rev-vdW-DF2": [3.1, 5.0, 6.3], "r²SCAN+rVV10": [1.7, 3.9, 5.4], "optB88-vdW": [3.9, 5.7, 6.9], "RPBE": [5.3, 6.8, 7.9], "range": [3.6, 2.9, 2.5], "range_without_RPBE": [2.2, 1.8, 1.5]}}}, "in_rev-vdW-DF2": {"apart": {"CH2CNC*": "C to 3 Ru; C to 2 Ru; C to 1 Ru", "CHCNC*": "C to 3 Ru (×2); N to 2 Ru; C to 2 Ru", "H*": "H to 2 Ru"}, "along_the_path": {"before": {"eV_against_the_top_on_the_structures_mesh": -0.22, "parting_C4–H6_Å": 1.16, "bonded": "C to 3 Ru; C to 2 Ru (×2); H to 1 Ru"}, "top": {"eV_against_the_top_on_the_structures_mesh": 0.0, "parting_C4–H6_Å": 1.54, "bonded": "C to 3 Ru; C to 2 Ru (×2); H to 1 Ru"}, "after": {"eV_against_the_top_on_the_structures_mesh": -0.59, "parting_C4–H6_Å": 2.92, "bonded": "C to 3 Ru; C to 2 Ru (×2); H to 2 Ru"}}, "at_the_top": {"bonds_to_the_slab_Å": {"C1–Ru(s)": [1.99, 2.01, 2.29], "C3–Ru(s)": [2.15, 2.19], "C4–Ru(s)": [2.06, 2.31], "H6–Ru(s)": [1.68]}, "own_bonds_Å": {"C1–N2": 1.29, "N2–C3": 1.36, "C3–C4": 1.42, "C4–H5": 1.1}, "bader_charge_e": -0.99, "bader_charges_e": {"C1": 0.19, "N2": -1.15, "C3": 0.23, "C4": -0.27, "H5": 0.08, "H6": -0.06}, "work_function_eV": {"clean": 4.87, "with_it": 4.97}, "d_band_centre_of_the_bonded_atoms_when_clean_eV": -1.46, "largest_move_of_a_slab_atom_Å": 0.17, "wavenumbers_cm-1": "836i 169 202 225 293 351 402 429 503 567 611 845 967 1075 1290 1355 1779 3004", "structure_Å": "C1 0.00 0.00 0.69; N2 -1.04 -0.17 1.44; C3 -2.25 -0.27 0.84; C4 -3.34 -1.08 1.23; H5 -3.28 -1.72 2.12; H6 -4.62 -0.29 1.57; Ru(s) -0.33 -0.06 -1.58; Ru(s) 1.36 -1.32 0.04; Ru(s) 1.06 1.55 0.05; Ru(s) -2.48 -1.66 -0.84; Ru(s) -2.72 1.01 -0.83; Ru(s) -4.79 -0.49 -0.10"}}, "run_times": ["a search for a fragment's poses with the learned potential PET-MAD (86 atoms): 613 s on 16 vCPUs (Intel Xeon).", "a search for a step's saddles with the learned potential PET-MAD (86 atoms): 436 s on 16 vCPUs (AMD EPYC).", "rev-vdW-DF2 search for a saddle and its ends in our DFT code, with the learned potential PET-MAD choosing the steps (86 atoms): 816 s on 16 vCPUs (AMD EPYC).", "rev-vdW-DF2 relaxation of a slab in our DFT code (80 atoms): 45 s on 16 vCPUs (AMD EPYC).", "rev-vdW-DF2 single point on a slab in our DFT code, with a search for lower electronic states, 3 runs (80 to 86 atoms): 29 to 1,123 s each on 16 vCPUs (AMD EPYC, Intel Xeon).", "r²SCAN+rVV10 single point on a slab in our DFT code, with a search for lower electronic states, 2 runs (80 to 86 atoms): 156 to 706 s each on 16 vCPUs (AMD EPYC, Intel Xeon).", "optB88-vdW single point on a slab in our DFT code, with a search for lower electronic states, 2 runs (80 to 86 atoms): 54 to 126 s each on 16 vCPUs (AMD EPYC, Intel Xeon).", "RPBE single point on a slab in our DFT code, with a search for lower electronic states, 2 runs (80 to 86 atoms): 37 to 101 s each on 16 vCPUs (AMD EPYC, Intel Xeon).", "searches for saddles and their ends with a learned potential, and not DFT (86 atoms): 23 s on one shared H100.", "rev-vdW-DF2 force constants of an adsorbate by finite differences in our DFT code (86 atoms): 2,222 s on 16 vCPUs (Intel Xeon)."]}